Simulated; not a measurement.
{"formula": "PdPt2", "space_group": "I4/mmm", "property": "magnetocrystalline anisotropy and orbital moments", "method": {"name": "r²SCAN with spin–orbit coupling, in the projected form, by second variation, summed by tetrahedra", "program": "dft", "known_error": "On 20 ferromagnetic metals in our tests, given their measured structures and orders, it had the measured easy direction for 16 and the anisotropy constant within a factor of two for 10, but another order can reverse its sign. r²SCAN has no unique form for spins that can tilt. On 60 random magnets with small cells, in the DFT code but with smearing, older PAW data and coarser k-meshes, the spin–orbit part in its multicollinear form, which we trust less, differed from the projected form's by a median of 21%, and had the other sign for 6. In the projected form, second variation came within 10% of self-consistent runs for 56 of the 58 of those that had both."}, "notes": ["The anisotropy field is 2K/M, the magnetic hardness is √(K/μ₀M²), and the bound on the energy product is for a coercivity as large as that field.", "With so heavy an element, second variation can be a third off a self-consistent result.", "The anisotropy is for 0 K, and includes the dipolar energy. We haven't tested the orbital moments against measurements.", "The remaining notes are on the crystal's structure and ground state.", "Another structure of this formula, one from our own calculations in space group P-1, lies 12 meV per atom below the crystal."], "caution": "The crystal's structure or ground state is in some doubt; see the notes after the results.", "values": {"anisotropy_constant_MJ_per_m3": 1.0, "anisotropy_energy_meV_per_magnetic_atom": 0.095, "easy_axis": "c", "direction_is_clear_of_the_k_point_error": true, "anisotropy_field_T": 10, "magnetic_hardness_parameter": 4.56, "bound_on_the_energy_product_kJ_per_m3": 12, "spin_magnetisation_T": 0.25, "orbital_moments_μB": {"spins along c": {"Pd": 0.017, "Pt": 0.069}, "spins along a": {"Pd": -0.01, "Pt": 0.091}}}, "structure": {"cell": {"a": 2.773, "c": 11.834}, "sites": [["Pd", "2a", 0, 0, 0], ["Pt", "4e", 0, 0, 0.3337]], "relaxed_in": "r²SCAN", "starting_structure": "a calculated one from the Alexandria database"}, "ground_state": {"method": "r²SCAN", "program": "dft", "energy_above_hull_meV_per_atom": 14, "magnetic_order": "ferromagnetic", "kind_of_order_is_decided_in_this_method": false}, "notes_on_the_results": {"notes": ["Spin–orbit coupling is added to the collinear state by second variation. In r²SCAN the spin moments within atomic spheres are Pd 0.33, Pt 0.33 μB. The magnetic atoms are taken to be those of Pd and Pt.", "The easy axis is c. Spins at right angles to it, along a, cost 0.095 meV per magnetic atom more, so K = 1.00 MJ/m³, to within about 0.23 from the k-points and how they are summed.", "In meV per magnetic atom, the energy along a less that along c is made of +0.095 from spin–orbit coupling in second variation with smearing, +0.000 from removing the smearing and +0.000 from the dipolar fields between the atoms (without a sample's shape). Half the change in each element's spin–orbit energy is Pd +0.035, Pt −0.074. That splits what two elements cause together equally between them, and would add up to the first part if second order were exact. Here the shares add up to −0.039, which is far from it, so they are at best a rough guide to which element causes the anisotropy.", "Orbital moments are means over a site's atoms, projected on orthogonalised (Löwdin) atomic orbitals, in second variation, and positive where parallel to the atom's spin.", "The dipolar part is summed over the spin density of the run without spin–orbit coupling. It leaves out each atom's field on itself, taking an atom to be all the points that lie nearest to it.", "In its projected form, r²SCAN sees the spin density only along the direction that is being tested, so a tilt of the spins away from that direction has no exchange field.", "By the DFT code's own check, second variation's spin–orbit part may be off even in sign, through terms of higher order in the coupling or too coarse a k-mesh.", "The finest k-mesh has 10,800 points. The directions' energies are summed on it by tetrahedra, which have no smearing but converge more slowly with the k-mesh. The density, the spin and orbital moments and the elements' shares have a Gaussian smearing of 0.1 eV. The PAW data and the cutoff, of 627 eV, are the defaults of the DFT code.", "The remaining notes are on the crystal's structure and ground state.", "DFT often gives a metal weak moments that the real one lacks, so this one's may not be real.", "The moments vanish in a run with spin–orbit coupling, so the magnetic order that is given may exist only without it."]}, "run_times": {"this_property": ["r²SCAN single point (6 atoms, 400 k-points, spin-polarised): 28 s on 4 vCPUs (Intel Xeon).", "NumPy and SciPy, dipolar sum over the spin density: 4 s on 4 vCPUs (Intel Xeon).", "r²SCAN single point with force-theorem magnetic anisotropy, continued from the converged state, 2 runs (6 atoms, 400 k-points, spin-polarised): 4.2 min (3,200-point k-mesh for the non-self-consistent bands) and 9.8 min (10,800-point k-mesh for the non-self-consistent bands) on 4 vCPUs (Intel Xeon).", "Together these used 58 vCPU-minutes."]}}